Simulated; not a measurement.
{"formula": "La3Fe2Sn4", "space_group": "C2/m", "property": "altermagnetism and spin splitting", "method": {"name": "r²SCAN", "program": "dft", "known_error": "Its classing of a given order agreed with a second analysis for all 137 antiferromagnets in our tests, so it is as sure as the calculated order and structure."}, "notes": ["In the calculated order, spins are opposed in half of the Fe–Fe pairs at 3.27 Å and in all at 4.62 Å. The real crystal's pattern can be another.", "The values leave out spin–orbit coupling.", "The remaining notes are on the crystal's structure and ground state.", "r²SCAN puts the magnetic metals Cr, Fe and Co too low in energy beside many of their compounds, so one that has been made can seem unstable, most of all where that element is among its competing phases.", "r²SCAN can give a metal moments that are too large, or that the real one lacks, and can choose the wrong order."], "caution": "The crystal's structure or ground state is in some doubt; see the notes after the results.", "values": {"is_altermagnet": false, "largest_spin_moment_within_a_sphere_μB": 2.85}, "structure": {"cell": {"a": 11.977, "b": 4.619, "c": 8.997, "beta": 106.58}, "sites": [["La", "2a", 0, 0, 0], ["La", "4i", 0.374, 0, 0.3117], ["Fe", "4i", 0.3027, 0, 0.6296], ["Sn", "4i", 0.0963, 0, 0.3934], ["Sn", "4i", 0.292, 0, 0.92]], "relaxed_in": "r²SCAN", "starting_structure": "a guess, made by putting other elements into a structure that a learned potential had relaxed, and scaling its cell"}, "ground_state": {"method": "r²SCAN", "program": "dft", "energy_above_hull_meV_per_atom": 128, "magnetic_order": "antiferromagnetic"}, "notes_on_the_results": {"notes": ["It isn't an altermagnet, since a translation takes one spin's atoms to the other's, which makes the two spins' bands the same at every k-point. None of the orders that were searched is one.", "The remaining notes are on the crystal's structure and ground state.", "Started from a learned potential's guess instead, DFT relaxes the crystal into another form, with space group P-1 and 26.49 Å³ per atom, which is 11 meV per atom lower, and which the energy above the hull doesn't count.", "In its magnetic order, a distortion strains the crystal by up to 0.3%, which is averaged out in the structure that is given."]}}